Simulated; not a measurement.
{"material": "amorphous Si₅₁Mg₄₉ oxide", "family": "silicate glasses and oxynitrides", "design": {"base": "Si", "second": "Mg", "second_percent": 49, "third": null, "third_percent": 0, "fourth": null, "fourth_percent": 0, "nitrogen": 0}, "nominal_atomic_percent": {"Mg": 19.52, "O": 60.16, "Si": 20.32}, "method": "One cell of this glass, which learned potentials quenched from the melt and DFT then relaxed. One cell's values scatter about the glass's. Springs kept the hot anions from pairing. So fast a quench leaves more disorder than a real glass has, and the composition may really crystallise or unmix. VASP then calculated the cells in r²SCAN+rVV10 at one k-point, without spin. A learned potential proposes how the ions follow a strain or a field, and directions in which it slides are pinned. That can leave one cell's modulus a fifth too high. The moduli are Voigt's averages, an upper bound. Neighbours are counted within 1.32 times the cation's usual distance to its three nearest anions, and their means are over the cations. The mean bond length averages each kind of bond's median. The formation energy is from the elements' crystals and molecules, with no correction. The electrons' responses are plain r²SCAN's. The spectrum is of independent electrons on a finer mesh, with the empty bands raised by HSE06's shift. Tauc's line is fitted where α is 30,000 to 200,000 per cm, and no gap is given where it ends well below the cells' lowest transitions. The index is at 633 nm, from ε∞ in a finite field, with that spectrum's dispersion.", "check_against_measurements": {"summary": "Against measurements on dense films and bulk glasses of oxides and oxynitrides, this method's mean error, and its root-mean-square error in a change, were: density 1% low and 5% (45 cases); Young's modulus 18% low and 21% (29 cases); index 1% high and 3% (34 cases); dielectric constant κ 3% low and 37% (76 cases); Tauc gap 13% low and 23% (31 cases, and 1 with no value). Over amorphous materials of all sorts, they were 1% high and 2% for 50 bond lengths, and 1% high and 13% for 53 coordination numbers. No formation energy or thermal conductivity was compared.", "properties": {"density": {"bar": "met", "least_change_taken_as_resolved": "12%"}, "Young's modulus": {"bar": "missed, with an error in a change of 21% (23% among films), against a bar of 11% and 64% for predicting no change", "least_change_taken_as_resolved": "26%"}, "refractive index": {"bar": "missed, with an error in a change of 4.1% among films, against a bar of 3.5% and 19% for predicting no change", "least_change_taken_as_resolved": "7%"}, "dielectric constant κ": {"bar": "missed, with an error in a change of 37% (45% among films), against a bar of 15% and 90% for predicting no change", "least_change_taken_as_resolved": "57%"}, "Tauc gap": {"bar": "missed, with an error in a change of 23%, against a bar of 9% and 39% for predicting no change", "least_change_taken_as_resolved": "26%"}, "mean bond length": {"bar": "missed, with an error in a change of 2.7% among films, against a bar of 2% and 22% for predicting no change", "least_change_taken_as_resolved": "4%"}, "mean coordination number": {"bar": "missed, with an error in a change of 13% (15% among films), against a bar of 10% and 69% for predicting no change", "least_change_taken_as_resolved": "17%"}}}, "atoms_in_the_cell": {"Mg": 19, "O": 59, "Si": 20}, "density_g_per_cm3": 2.795, "youngs_modulus_gpa": 103.71, "mean_coordination": 4.385, "mean_bond_length_angstrom": 1.833, "formation_energy_ev_per_atom": -2.992, "bulk_modulus_gpa": 68.018, "shear_modulus_gpa": 41.622, "failures": [], "structure_from_the_learned_potential": {"cubic_cell_side_angstrom": 10.565, "positions_angstrom": {"Mg": [[8.317, 6.259, 2.399], [1.025, 2.09, 8.442], [2.456, 8.14, 8.904], [8.885, 7.43, 8.522], [7.577, 9.795, 2.838], [5.998, 9.369, 0.08], [5.084, 4.135, 2.667], [2.404, 0.067, 3.341], [4.967, 7.474, 7.956], [9.109, 3.984, 8.123], [6.881, 7.452, 5.248], [0.842, 8.686, 0.646], [3.847, 3.071, 5.192], [2.696, 0.652, 6.232], [1.193, 3.069, 4.106], [0.522, 5.52, 1.67], [10.381, 0.667, 1.923], [4.83, 9.631, 4.615], [3.116, 3.496, 0.329]], "O": [[4.178, 0.205, 0.48], [10.349, 5.646, 5.981], [10.138, 7.294, 1.995], [3.034, 2.32, 7.351], [10.289, 2.389, 3.173], [5.394, 9.305, 8.687], [4.681, 3.64, 9.348], [1.595, 5.536, 7.992], [8.556, 7.474, 6.608], [3.93, 6.897, 9.507], [7.807, 1.494, 5.192], [2.657, 9.532, 5.058], [7.062, 4.378, 8.22], [7.86, 8.505, 9.899], [2.379, 1.9, 9.905], [2.456, 1.742, 4.598], [1.321, 9.036, 2.585], [3.895, 5.132, 1.096], [0.972, 7.265, 9.882], [5.973, 6.273, 6.691], [5.423, 1.457, 8.342], [8.946, 1.978, 1.214], [7.08, 9.553, 4.789], [6.289, 5.702, 2.523], [1.471, 4.938, 3.234], [9.359, 4.631, 1.823], [9.713, 5.661, 8.965], [6.067, 5.644, 10.266], [3.953, 4.823, 4.122], [9.482, 9.828, 3.043], [7.272, 8.016, 2.205], [2.338, 6.916, 4.944], [7.755, 3.231, 3.231], [4.345, 0.17, 3.119], [9.96, 10.0, 0.39], [2.028, 4.39, 5.607], [3.335, 8.004, 7.125], [1.034, 0.455, 7.355], [9.511, 2.472, 9.245], [7.126, 3.082, 10.392], [4.597, 2.487, 1.621], [0.201, 3.429, 7.209], [4.969, 7.621, 1.19], [5.296, 7.782, 3.981], [6.423, 0.226, 1.595], [4.674, 10.552, 6.367], [2.09, 9.708, 10.03], [9.705, 9.392, 8.454], [9.483, 10.218, 5.985], [0.913, 8.482, 6.828], [7.357, 4.03, 5.74], [5.536, 2.717, 4.296], [1.779, 0.834, 1.584], [4.99, 3.733, 6.827], [7.878, 0.531, 9.814], [10.415, 7.875, 4.58], [8.308, 6.4, 4.354], [7.198, 10.458, 7.219], [1.247, 4.71, 10.538]], "Si": [[4.426, 2.678, 8.012], [10.443, 8.508, 3.086], [0.91, 4.772, 6.736], [2.299, 8.218, 5.917], [5.629, 10.537, 7.661], [5.883, 7.264, 2.564], [7.072, 2.818, 4.627], [9.121, 3.156, 2.384], [7.913, 10.548, 5.777], [2.516, 5.442, 4.353], [2.567, 0.51, 0.189], [9.441, 6.857, 5.391], [6.305, 4.708, 6.759], [4.94, 0.898, 1.801], [0.737, 5.74, 9.406], [8.369, 2.015, 10.256], [4.605, 6.291, 0.264], [8.852, 9.774, 9.836], [0.002, 9.826, 7.122], [6.23, 4.177, 9.653]]}}, "structure_relaxed_by_dft": {"cubic_cell_side_angstrom": 10.534, "positions_angstrom": {"Mg": [[8.29, 6.262, 2.362], [1.033, 2.074, 8.403], [2.45, 8.118, 8.87], [8.832, 7.369, 8.504], [7.566, 9.797, 2.842], [5.978, 9.371, 0.09], [5.089, 4.13, 2.656], [2.399, 0.073, 3.335], [4.962, 7.456, 7.938], [9.067, 3.941, 8.063], [6.863, 7.432, 5.233], [0.837, 8.656, 0.636], [3.834, 3.049, 5.179], [2.681, 0.648, 6.217], [1.183, 3.057, 4.098], [0.525, 5.511, 1.66], [10.356, 0.682, 1.908], [4.813, 9.609, 4.615], [3.074, 3.496, 0.358]], "O": [[4.184, 0.204, 0.48], [10.326, 5.612, 5.939], [10.11, 7.283, 1.983], [3.004, 2.322, 7.317], [10.26, 2.399, 3.145], [5.393, 9.283, 8.667], [4.637, 3.657, 9.327], [1.604, 5.505, 7.961], [8.534, 7.446, 6.589], [3.912, 6.885, 9.481], [7.835, 1.495, 5.151], [2.633, 9.509, 5.046], [7.032, 4.368, 8.209], [7.829, 8.441, 9.884], [2.392, 1.899, 9.863], [2.447, 1.732, 4.579], [1.337, 9.011, 2.571], [3.866, 5.131, 1.113], [0.972, 7.228, 9.854], [5.961, 6.263, 6.674], [5.388, 1.467, 8.347], [8.916, 1.973, 1.198], [7.063, 9.526, 4.793], [6.276, 5.7, 2.51], [1.486, 4.91, 3.206], [9.326, 4.632, 1.785], [9.685, 5.613, 8.919], [6.049, 5.636, 10.255], [3.975, 4.807, 4.118], [9.474, 9.822, 3.046], [7.247, 8.025, 2.207], [2.33, 6.891, 4.918], [7.72, 3.24, 3.206], [4.334, 0.158, 3.109], [9.926, 9.972, 0.39], [2.037, 4.364, 5.578], [3.344, 7.983, 7.095], [1.044, 0.426, 7.356], [9.445, 2.429, 9.185], [7.074, 3.056, 10.374], [4.564, 2.497, 1.625], [0.202, 3.399, 7.171], [4.946, 7.619, 1.194], [5.274, 7.767, 3.986], [6.425, 0.266, 1.608], [4.659, 0.001, 6.356], [2.088, 9.679, 9.995], [9.666, 9.337, 8.436], [9.473, 10.181, 5.973], [0.91, 8.422, 6.823], [7.348, 4.015, 5.734], [5.523, 2.681, 4.299], [1.784, 0.849, 1.575], [4.968, 3.724, 6.811], [7.816, 0.493, 9.802], [10.39, 7.857, 4.571], [8.284, 6.379, 4.322], [7.188, 10.487, 7.209], [1.243, 4.669, 10.506]], "Si": [[4.386, 2.683, 8.002], [10.424, 8.493, 3.079], [0.916, 4.745, 6.702], [2.294, 8.185, 5.897], [5.618, 10.526, 7.651], [5.862, 7.261, 2.563], [7.063, 2.809, 4.612], [9.085, 3.159, 2.356], [7.908, 10.528, 5.767], [2.531, 5.42, 4.327], [2.575, 0.511, 0.181], [9.414, 6.829, 5.368], [6.284, 4.696, 6.745], [4.932, 0.913, 1.808], [0.737, 5.703, 9.37], [8.312, 1.987, 10.219], [4.582, 6.283, 0.273], [8.813, 9.719, 9.814], [0.006, 9.772, 7.116], [6.193, 4.166, 9.639]]}}, "run_times": ["melt and quench on the learned potential PET-MAD-S 1.6 (with VASP's single points, to correct its pressure), 5 runs (98 atoms): 5,030 to 7,234 s each on 4 vCPUs (AMD EPYC).", "r²SCAN+rVV10 relaxation in VASP, 6 runs (98 to 100 atoms): 209 to 387 s each on 16 vCPUs (AMD EPYC, Intel Xeon).", "r²SCAN response to a field in VASP, 4 runs (98 to 100 atoms): 460 to 897 s each on 16 vCPUs (AMD EPYC).", "r²SCAN response to a field in VASP (again, by damped steps, as the Born charges had missed their sum rule) (98 atoms): 1,022 s on 16 vCPUs (AMD EPYC).", "r²SCAN+rVV10 force constants in VASP, 4 runs (98 to 100 atoms): 351 to 596 s each on 16 vCPUs (AMD EPYC).", "r²SCAN+rVV10 elastic constants in VASP, 6 runs (98 to 100 atoms): 483 to 2,092 s each on 16 vCPUs (AMD EPYC, Intel Xeon).", "HSE06 levels in VASP, 4 runs (98 to 100 atoms): 81 to 159 s each on 16 vCPUs (AMD EPYC, Intel Xeon).", "r²SCAN optical spectrum in VASP, 4 runs (98 to 100 atoms): 279 to 637 s each on 16 vCPUs (AMD EPYC, Intel Xeon).", "melt and quench on the learned potential PET-MAD-S 1.6 (100 atoms): 4,857 s on 4 vCPUs (AMD EPYC)."]}